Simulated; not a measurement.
{"formula": "C6H8MnN8O4", "space_group": "Pnnm", "property": "orbital make-up of the electronic states", "method": {"name": "r²SCAN+rVV10, with Löwdin's projections of the states", "program": "our DFT code", "known_error": "In our tests on 61 crystals, our DFT code and VASP agreed within 0.05 eV on a centre and 1 point on a share nine times in ten, but another choice of orbitals often changes a share by 10 to 60% of itself, and typically moves a centre by 0.1 eV, or by 0.3 for an early metal's d and 0.7 for a metal's p."}, "notes": ["Our DFT code projects the states on free atoms' orbitals, made orthogonal by Löwdin's method, and our own script averages over energy, so counts and shares are approximate.", "A shell's centre is the mean energy of the middle 80% of its filled states, over all its element's atoms, and its marks are the means around their 10% and 90% points. Its count includes its share of the bonds, so a formally empty shell has one too.", "Energies are from the valence-band top, and states are counted down to −12 eV. A shell may have gaps between its marks, so its centre is a mean and needn't be a level. Weight in a distant band can pull a mark far out, and the centre too.", "The shares of the highest filled and the lowest empty state are means over any states that are degenerate with them. Those within 0.3 eV can differ, since a flatter band nearby can outweigh that state.", "The rest of the states lies in shells that aren't named, such as most elements' outer s, or in no orbital, as between the atoms. Most metals' empty p shells aren't projected on, so their neighbours' counts and shares take in part of that weight.", "The remaining notes are on the crystal's structure and ground state.", "Without a U, the gap in r²SCAN+rVV10 of a compound with moments on an open d shell can be several times too narrow.", "r²SCAN+rVV10 can choose the wrong magnetic order, or give one to a crystal that really has none."], "caution": "Some of these results are doubtful; see the notes after them.", "values": {"filled_shells": {"Mn 3d": {"electrons_per_atom": 5.2, "centre_eV": -1.96, "lower_mark_eV": -4.9, "upper_mark_eV": -0.1}, "C 2p": {"electrons_per_atom": 2.0, "centre_eV": -6.74, "lower_mark_eV": -10.1, "upper_mark_eV": -2.9}, "O 2p": {"electrons_per_atom": 4.7, "centre_eV": -5.49, "lower_mark_eV": -9.1, "upper_mark_eV": -2.8}, "N 2p": {"electrons_per_atom": 3.2, "centre_eV": -5.85, "lower_mark_eV": -10.5, "upper_mark_eV": -2.7}, "H 1s": {"electrons_per_atom": 0.5, "centre_eV": -8.5, "lower_mark_eV": -11.1, "upper_mark_eV": -5.7}}, "shares_within_0.3_eV_of_the_valence_band_top_percent": {"Mn 3d": 63, "N 2p": 14, "O 2p": 12, "C 2p": 1, "the rest": 10}, "shares_within_0.3_eV_of_the_conduction_band_bottom_percent": {"C 2p": 46, "O 2p": 44, "Mn 3d": 2, "N 2p": 2, "H 1s": 1, "the rest": 5}, "shares_of_the_highest_filled_state_percent": {"Mn 3d": 63, "N 2p": 14, "O 2p": 13, "C 2p": 1, "the rest": 10}, "shares_of_the_lowest_empty_state_percent": {"C 2p": 45, "O 2p": 43, "Mn 3d": 4, "H 1s": 2, "N 2p": 1, "the rest": 5}}, "structure": {"cell": {"a": 5.598, "b": 14.326, "c": 7.051}, "sites": [["Mn", "2a", 0, 0, 0], ["C", "4f", 0, 0.5, 0.3899], ["C", "4g", 0.1597, 0.2944, 0], ["C", "4g", 0.1608, 0.7902, 0], ["O", "8h", 0.1976, 0.4898, 0.3086], ["N", "4g", 0.0239, 0.1534, 0], ["N", "4g", 0.0839, 0.7012, 0], ["N", "4g", 0.2287, 0.2069, 0], ["N", "4g", 0.2398, 0.6248, 0], ["H", "4g", 0.2758, 0.3546, 0], ["H", "4g", 0.3484, 0.8082, 0], ["H", "8h", 0.2058, 0.5847, 0.1165]], "relaxed_in": "r²SCAN+rVV10", "starting_structure": "a measured one from the Crystallography Open Database"}, "ground_state": {"method": "r²SCAN+rVV10", "program": "our DFT code", "energy_above_hull_meV_per_atom": 259, "magnetic_order": "antiferromagnetic"}, "notes_on_the_results": {"notes": ["What a shell has below the lowest energy that is counted, as in the 2s bands of N, O and F, is left out, so its count can be short. That limit may run through a band here, so the marks and centres of C 2p, N 2p and H 1s may depend on it."]}, "run_times": {"this_property": ["Our DFT code, r²SCAN+rVV10 single point with density of states (108 atoms, 36 k-points, 160-point k-mesh for the density of states, spin-polarised): 10 min on 16 vCPUs (AMD EPYC)."]}}